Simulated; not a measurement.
{"formula": "ScZn3", "space_group": "Cmcm", "property": "relaxed structure and formation energy", "method": {"name": "r²SCAN", "program": "dft", "known_error": "On alloys and other crystals with few anions or none in our tests, it missed measured formation enthalpies by 0.05 eV per atom and volumes by 1.5% on average. Its competing phases and elements may have used any of our builds. Put on one zero, their energies agreed within 0.13 meV per atom in nine of ten, but about one magnetic run in fifty ended in another state."}, "notes": ["A learned potential took the relaxation's first steps, and DFT finished it. No distortion of lower symmetry was looked for, except any that an order of spins or orbitals brings, so the crystal may be unstable against one.", "The hull is built from a list of measured and predicted phases of these elements, in the same method. Most of those were relaxed by a learned potential and then loosely by DFT, which in a few left the potential's cell as it was.", "In our tests the cohesive energies of 22 transition metals missed by 0.4 eV per atom on average, and a compound carries its elements' errors in proportion.", "The states at the Fermi level are averaged over about 0.1 eV.", "A label such as Zn1 counts that element's sites, in the structure's order.", "The formation energy is relative to hcp Sc (ferromagnetic in r²SCAN, unlike the real metal; the moments lower that metal by about 40 meV per Sc atom) and hcp Zn."], "structure": {"cell": {"a": 4.165, "b": 9.732, "c": 6.396}, "sites": [["Sc", "4c", 0, 0.0853, 0.25], ["Zn", "4c", 0, 0.794, 0.25], ["Zn", "8f", 0, 0.3753, 0.0542]], "relaxed_in": "r²SCAN", "before_relaxation": {"source": "a calculated one from the Alexandria database", "space_group": "Cmcm", "cell": {"a": 4.188, "b": 9.802, "c": 6.524}, "sites": [["Sc", "4c", 0, 0.0846, 0.25], ["Zn", "4c", 0, 0.7929, 0.25], ["Zn", "8f", 0, 0.3753, 0.0541]]}}, "values": {"formation_energy_eV_per_atom": -0.354, "energy_above_hull_meV_per_atom": 5, "cohesive_energy_eV_per_atom": 2.46, "band_gap_eV": 0.0, "states_at_fermi_level_per_eV_per_atom": 0.41, "unenhanced_sommerfeld_coefficient_mJ_per_K2_per_mol_of_atoms": 0.97, "density_g_per_cm3": 6.18, "volume_Å3_per_atom": 16.2, "magnetic_order": "none", "dimensions_of_bonding": 3, "is_polar": false, "nearest_neighbours_Å": {"Zn–Zn": 2.5, "Sc–Zn": 2.83}, "neighbours": {"Sc": "15 Zn at 2.83 to 3.41 Å and 2 Sc at 3.60 Å", "Zn1": "6 Zn (2 at 2.55 and 4 at 2.56 Å) and 3 Sc (1 at 2.83 and 2 at 2.91 Å)", "Zn2": "5 Zn at 2.50 to 2.56 Å and 5 Sc (2 at 2.88, 1 at 3.09 and 2 at 3.18 Å)"}, "lowest_mixture_of_other_formulas": [{"formula": "Sc2Zn7", "space_group": "Cmcm", "share_of_atoms": 0.75, "formation_energy_eV_per_atom": -0.327, "structure_is_by_analogy": true}, {"formula": "ScZn2", "space_group": "P6/mmm", "share_of_atoms": 0.25, "formation_energy_eV_per_atom": -0.407, "structure_is_by_analogy": true}], "energy_above_that_mixture_meV_per_atom": -7}, "notes_on_the_results": {"notes": ["The crystal lies 5 meV per atom above another structure of this formula, one built by analogy with a form of LuZn₃, in space group Pnma. That structure has a formation energy of −0.359 eV per atom and 16.2 Å³ per atom, and is listed with 16 atoms in its primitive cell. On its own mesh of k-points, that structure's gap is zero in r²SCAN.", "No lower state came from starting with parallel or opposed spins."]}, "run_times": {"relaxation_and_ground_state": ["The learned potential PET-MAD, first guess at the structure, which DFT may not use (8 atoms): 13 s on 4 vCPUs (AMD EPYC).", "r²SCAN single point, 8 runs (8 atoms): from 7 s (240 k-points, light settings) to 34 s (240 k-points, spin-polarised, light settings) on 4 vCPUs, summing to 2.3 min.", "r²SCAN single point, 4 runs (16 atoms, spin-polarised, light settings): from 5 s (120 k-points) to 11 s (144 k-points) on 16 vCPUs (AMD EPYC), summing to 33 s.", "r²SCAN relaxation, 2 runs (8 atoms, 5 steps): 9 s (288 k-points) and 11 s (750 k-points) on 16 vCPUs.", "r²SCAN single point with band energies (8 atoms, 320 k-points, bands at 330 k-points): 7 s on 16 vCPUs (AMD EPYC).", "Together these used 26 vCPU-minutes."]}}